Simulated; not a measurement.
{"formula": "Pd", "space_group": "Fm-3m", "property": "sound speeds, the Debye temperature, and rough estimates of the thermal conductivity", "method": {"name": "Christoffel's equation for sound, starting from the crystal as relaxed in RPBE", "program": "dft", "run_in": "RPBE", "by_quantity": ["Debye temperature, longitudinal speed of sound, transverse speed of sound: RPBE, from the elastic constants"], "in_general": "The elastic constants, from strained cells in the ground state's own method, give the speeds and the Debye temperature. Cahill's model gives the conductivity of a glass, and Slack's formula a rough one for the crystal, with no scattering calculated and the anharmonicity guessed from Poisson's ratio. In our test on 51 measured crystals, with r²SCAN's elastic constants, Slack's was typically off by a factor of 2.6, either way. The ground state's own program gives the stresses. Our own scripts fit the elastic constants to them, and apply the published formulas."}, "values": {"longitudinal_sound_speed_of_a_polycrystal_in_km/s": 4.26, "shear_sound_speed_of_a_polycrystal_in_km/s": 1.94, "Debye_mean_of_the_sound_speeds_in_km/s": 2.15, "highest_sound_speed_in_any_direction_in_km/s": 4.58, "lowest_sound_speed_in_any_direction_in_km/s": 1.38, "acoustic_impedance_of_a_polycrystal_in_MRayl": 47.6, "Debye_temperature_from_the_elastic_constants_in_K": 256, "least_lattice_thermal_conductivity_at_300_K_by_Cahill's_model_in_W/(m_K)": 0.67, "lattice_thermal_conductivity_at_300_K_by_Slack's_formula_in_W/(m_K)": null}, "structure": {"cell": {"a": 3.982}, "sites": [["Pd", "4a", 0, 0, 0]], "relaxed_in": "RPBE", "starting_structure": "a measured one from the Crystallography Open Database"}, "notes_on_the_results": {"notes": ["Sound, from the elastic constants by the DFT code's RPBE: in a polycrystal 4.26 km/s lengthwise and 1.94 in shear, from a bulk modulus of 146 GPa, a shear modulus of 42.3 GPa and a density of 11.19 g/cm³. Its acoustic impedance is 47.6 MRayl.", "The three waves' speeds in km/s are 3.95, 2.44 and 2.44 along a. Over all directions they range from 1.38 to 4.58.", "Debye temperature: 256 K, from a mean speed of 2.15 km/s, which is over the single crystal's directions and weights the slowest waves most.", "Cahill's model gives 0.67 W/(m K) at 300 K for the conductivity that its lattice would have as a glass, which is roughly the least that it could have.", "In RPBE it is a metal, whose electrons carry and scatter heat, so Slack's estimate is left out."]}, "run_times": {"this_calculation": ["RPBE relaxation in a fixed cell for the elastic constants, 2 runs (1 atom, 29×29×29 k-mesh, spin-polarised, 1 step): 13 to 24 s each on 16 vCPUs.", "RPBE relaxation in a fixed cell for the elastic constants (1 atom, 29×29×29 k-mesh, spin-polarised, 1 step): 9 s on 4 vCPUs (AMD EPYC).", "Together these used 10 vCPU-minutes."]}}